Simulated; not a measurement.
{"property": "hyperfine couplings of a paramagnetic defect, as ESR and ENDOR would see them", "host": "bixbyite In₂O₃", "formula": "In2O3", "defect": "Cr on a site of In", "symbol": "Cr_In", "charge": 1, "spin_S": "1", "lies_on": "site 2 of In's 2 kinds (6 O at a mean 2.19 Å in the crystal)", "method": "Every coupling is calculated by DFT, and not measured, in the plane-wave PAW program VASP 6.6.1 (a patched build), with the tensors as in Szász, Hornos, Marsman and Gali (Phys. Rev. B 88, 075202). Each is under its method's name: the screened hybrid HSE06; DD-PBE0, an unscreened hybrid with a share of 1/ε∞ = 0.232 of exact exchange (with ε∞ from r²SCAN in our DFT code); the meta-GGA r²SCAN; or the GGA PBEsol. With less exact exchange a trapped carrier tends to spread further. The cell has 160 sites, on r²SCAN's lattice from our DFT code, with the Γ point alone, a cutoff of 400 eV and the PAW files Cr_pv, In_d and O. The starting structure and the spin came from an earlier search over sites, shapes and spins, in r²SCAN and HSE06 in our DFT code. HSE06 relaxed it at that spin, aiming at forces under 0.05 eV/Å. Each method was then made self-consistent at that one structure and spin, from HSE06's orbitals. The contact term includes VASP's perturbative term for the core's polarisation at Cr and O, which VASP finds with a GGA's potential in every method. It leaves out the frozen core's polarisation at In. No zero-field splitting is given, since this method can't give one for spins on heavier atoms or on separate anions. The calculation is scalar-relativistic, with no spin–orbit coupling, and so has no g shift and no orbital term. It has no vibrations either. Nuclear spins, moments and abundances are from EasySpin's table, after Stone (IAEA INDC(NDS)-0658 and 0650).", "lab_check": "For transition-metal guests' own nuclei, the method missed its check against 28 measured couplings: HSE06's median error in a coupling's size was 39%, with 8 within 30%. DD-PBE0's was 39%, r²SCAN's 51% and PBEsol's 48%. Even the 16 d³ and d⁵ ions of V to Fe, which have little orbital moment, were all too small in size in HSE06, by 30 to 57%. The 5 d⁷ and d⁸ ions of Co, Ni and Cu, whose orbital term is left out, were all too large, by 15 to 216%. For nuclei other than transition-metal guests' own, the method passed its check against 73 measured couplings of 45 centres: HSE06's median error in a coupling's size was 7%, with 65 within 30%. DD-PBE0's was 7%, r²SCAN's 10% and PBEsol's 19%. HSE06's median error in 16 measured quadrupole couplings' sizes was 8%, and 58 of 71 centres had the point group of their source's model. Signs weren't checked, and many of the measured values were read from abstracts or from others' tables. Another 8 measured centres have no finished calculation.", "known_error": "In tests in HSE06 on a few centres, the largest coupling of the atom with the most spin changed by up to 7% in a cell twice as large (5 centres, in SiC, AlN, Si₃N₄ and HfO₂), by up to 3% with a higher cutoff and finer grids (9 centres), and by under 1% when relaxed further (10). In the first two of those tests, weaker couplings changed by up to 11% and 6%. All of those were at the Γ point. For five more centres in smaller cells of InGaZnO₄, In₂O₃ and ZnO, three of them at a mean-value point, the higher cutoff and finer grids changed none by over 4%. In narrower gaps the spin reaches further, and the errors are larger: for Se⁺ in Si, in PBEsol, 512 sites on a mesh changed the nearest Si's coupling by about 20%, and a weaker one by over a factor of two. Each PAW file was tested on a few small radicals or free ions, against all-electron X2C in PySCF in the same functional, with the coupling's operator by our own code. Each isotope below has VASP's error in a for the worst test with s-like spin, and for the worst with pure p or d spin, whose a comes from polarisation alone, where there was such a test. Those errors are percentages of the all-electron HSE06 value, and a positive one lies on the side away from zero. With p or d spin, much of r²SCAN's and PBEsol's difference from HSE06 in a is this error in the core's treatment, so b and the atoms' spins compare the functionals more fairly. The field gradients weren't tested in that way. Quadrupole couplings of B, Zn, Ga, Ge and In may be somewhat off. Searching 47 defects again, with three times the random moves, found a state that was over 0.1 eV lower at 5 of their 154 stable charges (3%), all in oxides.", "definitions": "Couplings are for H = S·A·I, with the state's whole spin S, and include the sign of the isotope's magnetic moment. The isotropic part a is the contact term. The axial part b is half of the dipolar principal value of largest size, so an axial tensor has a + 2b along its axis and a − b across it. At g = 2, 28.0 MHz splits a line by 1 mT. Vzz is the electric field gradient's principal value of largest size, and η is |Vxx − Vyy|/|Vzz|. In the methods other than HSE06, b and Vzz are from the principal values whose axes lie nearest to HSE06's. An atom's spin is the net spin, in electrons, of all the space that is nearer to it than to any other atom, so a vacancy's is shared among its neighbours. The parts by angular momentum are those within its PAW sphere, which misses much of a diffuse orbital and can take in some of a neighbour's. Places are in Å from the defect's middle. They and the axes are in the Cartesian frame of the primitive cell below. A small v is a vacancy.", "notes": ["For Cr in r²SCAN we replaced the core term by that atom's d spin times the ratio of the two in the other methods. ", "Spin lies in the d shell of Cr. Except in high-spin d⁵ and octahedral d³, the missing orbital term can change its couplings by up to a factor of three, or even their sign."], "structure_in_HSE06": {"in_words": "One Cr lies on a 6-fold site of In, with 6 O at 1.90 to 2.12 Å.", "atoms_as_element_x_y_z_spin": ["Cr 0.00 0.00 0.00 2.07", "O -1.36 -0.87 -0.99 0.00", "O -1.36 0.87 1.00 0.00", "O 0.63 1.19 -1.36 -0.03", "O 0.63 -1.19 1.36 -0.03", "O 1.21 -1.32 -1.13 -0.02", "O 1.21 1.32 1.13 -0.02"]}, "spin_on_all_atoms_by_element": {"HSE06": {"Cr": 2.07, "In": 0.03, "O": -0.1}, "DD-PBE0": {"Cr": 2.06, "In": 0.03, "O": -0.09}, "r²SCAN": {"Cr": 2.03, "In": 0.04, "O": -0.07}, "PBEsol": {"Cr": 1.93, "In": 0.05, "O": 0.02}}, "isotopes": {"⁵³Cr": {"I": "3/2", "γ/2π_MHz/T": -2.411, "Q_barn": -0.15, "natural_abundance_percent": 9.501, "tests_on_radicals": {"with pure d spin": {"all_electron_a_in_HSE06_MHz": 62.9, "VASP's_error_percent": {"HSE06": 1, "r²SCAN": 27, "PBEsol": 7}}}}, "¹¹⁵In": {"I": "9/2", "γ/2π_MHz/T": 9.386, "Q_barn": 0.77, "natural_abundance_percent": 95.71, "tests_on_radicals": {"with s-like spin": {"all_electron_a_in_HSE06_MHz": 3007, "VASP's_error_percent": {"HSE06": -3, "r²SCAN": 0, "PBEsol": 1}}, "with pure p spin": {"all_electron_a_in_HSE06_MHz": -489, "VASP's_error_percent": {"HSE06": -3, "r²SCAN": 2, "PBEsol": -2}}, "VASP's_error_in_b_in_HSE06_percent": 0}}, "¹⁷O": {"I": "5/2", "γ/2π_MHz/T": -5.774, "Q_barn": -0.0256, "natural_abundance_percent": 0.038, "tests_on_radicals": {"with s-like spin": {"all_electron_a_in_HSE06_MHz": -275, "VASP's_error_percent": {"HSE06": 3, "r²SCAN": 15, "PBEsol": 6}}, "with pure p spin": {"all_electron_a_in_HSE06_MHz": -58.8, "VASP's_error_percent": {"HSE06": 5, "r²SCAN": 69, "PBEsol": 19}}, "VASP's_error_in_b_in_HSE06_percent": 2}}}, "about_the_shells": "No symmetry was imposed on the runs. The approximate point group has those of the crystal's operations that keep the nearby atoms within 0.07 Å (0.2 Å in a flexible network, if its bonds match), and the main spins and their couplings within 15%, in HSE06 or on a mesh if one was run. Spins and tensors are averaged over it, since the supercell and its k-point often have less symmetry than the defect. Where they split like nuclei by more than that, the group found is too low. A shell is the nuclei of one element that lie about as far from the defect's middle and whose principal values match within about 5% of the largest, by symmetry or by chance. Its values are their mean, and its place, neighbours and axis are those of one of them. Only the defect's own atoms, those with the most spin and the most strongly coupled are given, and none that lies nearly as close to the defect's image in the next cell. The values are for one frozen structure, whose spin can be gathered on fewer atoms than ESR finds. A real centre that hops or tunnels between like distortions shows their average, and one on another of the host's sites may differ.", "approximate_point_group": "C2", "shells": [{"nucleus": "⁵³Cr", "count": 1, "role": "the defect's own and the one with the most spin in HSE06", "place_Å": "0.00 0.00 0.00", "neighbours": "6 O at 1.90 to 2.12 Å", "spin_on_each_atom": {"HSE06": 2.068, "DD-PBE0": 2.056, "r²SCAN": 2.029, "PBEsol": 1.934}, "spin_in_its_sphere_in_HSE06": {"s": 0.023, "p": 0.021, "d": 2.041}, "isotropic_a_MHz": {"HSE06": 27.7, "DD-PBE0": 27.8, "r²SCAN": 23.3, "PBEsol": 26.2}, "core's_part_of_a_in_HSE06_MHz": 59.4, "axial_b_MHz": {"HSE06": -7.16, "DD-PBE0": -7.15, "r²SCAN": -6.31, "PBEsol": -6.72}, "principal_values_in_HSE06_MHz": [38.6, 31.0, 13.4], "axis_of_b_in_HSE06": "0.00 0.74 0.68", "quadrupole_coupling_eQVzz/h_MHz": {"HSE06": 25.0, "DD-PBE0": 24.8, "r²SCAN": 22.2, "PBEsol": 21.9}, "η_in_HSE06": 0.16}, {"nucleus": "¹¹⁵In", "count": 2, "place_Å": "-0.29 2.17 2.51", "from_the_nearest_atom_with_the_most_spin_Å": 3.33, "neighbours": "6 O at 2.13 to 2.26 Å", "spin_on_each_atom": {"HSE06": 0.005, "DD-PBE0": 0.005, "r²SCAN": 0.006, "PBEsol": 0.008}, "spin_in_its_sphere_in_HSE06": {"s": 0.003, "p": 0.003}, "isotropic_a_MHz": {"HSE06": 44.6, "DD-PBE0": 45.2, "r²SCAN": 60.7, "PBEsol": 89.6}, "axial_b_MHz": {"HSE06": 1.71, "DD-PBE0": 1.74, "r²SCAN": 1.77, "PBEsol": 2.07}, "principal_values_in_HSE06_MHz": [48.1, 43.0, 42.9], "axis_of_b_in_HSE06": "0.00 0.60 0.80", "quadrupole_coupling_eQVzz/h_MHz": {"HSE06": 97.0, "DD-PBE0": 96.8, "r²SCAN": 92.7, "PBEsol": 93.5}, "η_in_HSE06": 0.97}, {"nucleus": "¹¹⁵In", "count": 2, "place_Å": "2.22 -0.01 -2.51", "from_the_nearest_atom_with_the_most_spin_Å": 3.35, "neighbours": "6 O at 2.16 to 2.30 Å", "spin_on_each_atom": {"HSE06": 0.004, "DD-PBE0": 0.004, "r²SCAN": 0.005, "PBEsol": 0.007}, "spin_in_its_sphere_in_HSE06": {"s": 0.003, "p": 0.002}, "isotropic_a_MHz": {"HSE06": 38.8, "DD-PBE0": 39.0, "r²SCAN": 51.5, "PBEsol": 72.8}, "axial_b_MHz": {"HSE06": 1.21, "DD-PBE0": 1.22, "r²SCAN": 1.23, "PBEsol": 1.34}, "principal_values_in_HSE06_MHz": [41.2, 37.7, 37.5], "axis_of_b_in_HSE06": "0.75 -0.10 -0.65", "quadrupole_coupling_eQVzz/h_MHz": {"HSE06": 198, "DD-PBE0": 198, "r²SCAN": 186, "PBEsol": 190}, "η_in_HSE06": 0.29}, {"nucleus": "¹¹⁵In", "count": 2, "place_Å": "2.22 2.52 -0.31", "from_the_nearest_atom_with_the_most_spin_Å": 3.37, "neighbours": "6 O at 2.12 to 2.32 Å", "spin_on_each_atom": {"HSE06": 0.003, "DD-PBE0": 0.003, "r²SCAN": 0.004, "PBEsol": 0.004}, "spin_in_its_sphere_in_HSE06": {"s": 0.002, "p": 0.002}, "isotropic_a_MHz": {"HSE06": 31.3, "DD-PBE0": 31.2, "r²SCAN": 39.8, "PBEsol": 41.6}, "axial_b_MHz": {"HSE06": 1.1, "DD-PBE0": 1.11, "r²SCAN": 1.1, "PBEsol": 1.17}, "principal_values_in_HSE06_MHz": [33.5, 30.3, 30.1], "axis_of_b_in_HSE06": "0.74 0.68 0.00", "quadrupole_coupling_eQVzz/h_MHz": {"HSE06": -100, "DD-PBE0": -100, "r²SCAN": -95.4, "PBEsol": -98.3}, "η_in_HSE06": 0.47}, {"nucleus": "¹¹⁵In", "count": 2, "place_Å": "-0.34 2.87 -2.51", "from_the_nearest_atom_with_the_most_spin_Å": 3.83, "neighbours": "6 O at 2.11 to 2.26 Å", "spin_on_each_atom": {"HSE06": 0.0, "DD-PBE0": 0.0, "r²SCAN": 0.0, "PBEsol": 0.0}, "spin_in_its_sphere_in_HSE06": {"s": 0.001, "d": -0.001}, "isotropic_a_MHz": {"HSE06": 14.7, "DD-PBE0": 14.2, "r²SCAN": 18.2, "PBEsol": 16.5}, "axial_b_MHz": {"HSE06": -0.52, "DD-PBE0": -0.51, "r²SCAN": -0.5, "PBEsol": -0.44}, "principal_values_in_HSE06_MHz": [15.6, 14.9, 13.7], "axis_of_b_in_HSE06": "0.78 -0.61 0.16", "quadrupole_coupling_eQVzz/h_MHz": {"HSE06": -155, "DD-PBE0": -155, "r²SCAN": -148, "PBEsol": -148}, "η_in_HSE06": 0.27}, {"nucleus": "¹¹⁵In", "count": 2, "place_Å": "-2.84 2.54 0.33", "from_the_nearest_atom_with_the_most_spin_Å": 3.82, "neighbours": "6 O at 2.12 to 2.32 Å", "spin_on_each_atom": {"HSE06": 0.002, "DD-PBE0": 0.002, "r²SCAN": 0.002, "PBEsol": 0.002}, "spin_in_its_sphere_in_HSE06": {"s": 0.001, "p": 0.001}, "isotropic_a_MHz": {"HSE06": 12.8, "DD-PBE0": 12.7, "r²SCAN": 17.1, "PBEsol": 16.2}, "axial_b_MHz": {"HSE06": 0.63, "DD-PBE0": 0.64, "r²SCAN": 0.68, "PBEsol": 0.76}, "principal_values_in_HSE06_MHz": [14.1, 12.2, 12.2], "axis_of_b_in_HSE06": "0.73 -0.68 0.04", "quadrupole_coupling_eQVzz/h_MHz": {"HSE06": 210, "DD-PBE0": 210, "r²SCAN": 202, "PBEsol": 204}, "η_in_HSE06": 0.53}, {"nucleus": "¹⁷O", "count": 2, "place_Å": "0.63 -1.19 1.36", "from_the_nearest_atom_with_the_most_spin_Å": 1.91, "neighbours": "1 Cr at 1.91 Å and 3 In at 2.26 to 2.32 Å", "spin_on_each_atom": {"HSE06": -0.03, "DD-PBE0": -0.028, "r²SCAN": -0.025, "PBEsol": -0.005}, "spin_in_its_sphere_in_HSE06": {"s": -0.001, "p": -0.039}, "isotropic_a_MHz": {"HSE06": 3.17, "DD-PBE0": 2.95, "r²SCAN": 1.93, "PBEsol": 1.48}, "core's_part_of_a_in_HSE06_MHz": -3.02, "axial_b_MHz": {"HSE06": 4.9, "DD-PBE0": 4.78, "r²SCAN": 4.6, "PBEsol": 3.71}, "principal_values_in_HSE06_MHz": [13.0, -4.73, 1.26], "axis_of_b_in_HSE06": "0.01 -0.66 0.75", "quadrupole_coupling_eQVzz/h_MHz": {"HSE06": -4.26, "DD-PBE0": -4.23, "r²SCAN": -4.06, "PBEsol": -3.73}, "η_in_HSE06": 0.77}, {"nucleus": "¹¹⁵In", "count": 2, "place_Å": "-2.82 0.02 -2.52", "from_the_nearest_atom_with_the_most_spin_Å": 3.79, "neighbours": "6 O at 2.16 to 2.30 Å", "spin_on_each_atom": {"HSE06": 0.001, "DD-PBE0": 0.001, "r²SCAN": 0.001, "PBEsol": 0.002}, "spin_in_its_sphere_in_HSE06": {"s": 0.001}, "isotropic_a_MHz": {"HSE06": 10.4, "DD-PBE0": 10.2, "r²SCAN": 13.3, "PBEsol": 19.3}, "axial_b_MHz": {"HSE06": 0.46, "DD-PBE0": 0.46, "r²SCAN": 0.49, "PBEsol": 0.55}, "principal_values_in_HSE06_MHz": [11.3, 10.0, 9.87], "axis_of_b_in_HSE06": "0.75 0.04 0.66", "quadrupole_coupling_eQVzz/h_MHz": {"HSE06": 171, "DD-PBE0": 170, "r²SCAN": 161, "PBEsol": 164}, "η_in_HSE06": 0.51}], "agreement_between_methods": {"about": "Each is against HSE06. The overlap is 1 − Σ|s − s′|/Σ(|s| + |s′|) over all atoms, and is 1 where their spins are the same. The counts and the mean are over the shells above that have a principal value of 5 MHz or more in HSE06, and the mean is of the changes' sizes, in the principal value whose axis lies nearest to that of HSE06's largest. DD-PBE0 has nearly HSE06's share of exact exchange in this host, so their agreement is little test.", "DD-PBE0": {"overlap_of_the_atoms'_spins": 0.99, "shells_with_the_same_sign_of_a": "8 of 8", "same_strongest_shell": true, "mean_change_in_the_largest_principal_value_percent": 1}, "r²SCAN": {"overlap_of_the_atoms'_spins": 0.98, "shells_with_the_same_sign_of_a": "8 of 8", "same_strongest_shell": true, "mean_change_in_the_largest_principal_value_percent": 25}, "PBEsol": {"overlap_of_the_atoms'_spins": 0.94, "shells_with_the_same_sign_of_a": "8 of 8", "same_strongest_shell": true, "mean_change_in_the_largest_principal_value_percent": 45}}, "host_crystal": {"space_group": "Ia-3", "primitive_cell_Å": ["5.0785 5.0785 5.0785", "5.0785 -5.0785 -5.0785", "-5.0785 5.0785 -5.0785"], "supercell_matrix": [[-1, 1, 0], [-1, -1, -2], [-1, -2, -1]], "nearest_image_Å": 14.4}, "run_times": ["a rough start in PBEsol or PBEsol+U, an HSE06 relaxation, and the couplings in HSE06 and then in the three other methods, in VASP (160 atoms): 14,863 s on 32 vCPUs (AMD EPYC)."]}